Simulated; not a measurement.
{"formula": "TaIrB", "space_group": "Pmma", "property": "plasma frequency and Fermi velocity", "method": {"name": "r²SCAN", "program": "The DFT code and BoltzTraP2 26.3.1", "known_error": "In our tests on 28 metals, its plasma frequencies missed the measured ones by 13% in the median and were mostly too high, most of all in the magnets Fe and FeSn, at 1.7 and 2.6 times the measured."}, "notes": ["BoltzTraP2 interpolated the bands from 2808 irreducible k-points. The sums over the Fermi surface are at 300 K, without spin–orbit coupling. The plasma frequency is Drude's, unscreened. All electrons are taken to have one mean free path λ, which isn't calculated. Correlations that make electrons heavier are left out."], "structure": {"cell": {"a": 10.461, "b": 3.508, "c": 6.09}, "sites": [["Ta", "2e", 0.25, 0, 0.1452], ["Ta", "4i", 0.041, 0, 0.7759], ["Ir", "2f", 0.25, 0.5, 0.8051], ["Ir", "4j", 0.1233, 0.5, 0.4212], ["B", "2e", 0.25, 0, 0.568], ["B", "4j", 0.086, 0.5, 0.0486]], "relaxed_in": "r²SCAN", "starting_structure": "a calculated one from the Alexandria database"}, "values": {"plasma_frequency_eV": 3.08, "rms_fermi_velocity_1e5_m_per_s": 3.52, "resistivity_times_mean_free_path_1e-16_ohm_m2": 21.7, "lowest_plasma_frequency_eV": 1.73, "highest_plasma_frequency_eV": 4.48, "resistivity_times_mean_free_path_along_best_axis_1e-16_ohm_m2": 12.1, "resistivity_times_mean_free_path_along_worst_axis_1e-16_ohm_m2": 52.0}, "ground_state": {"method": "r²SCAN", "program": "dft", "energy_above_hull_meV_per_atom": 95, "magnetic_order": "none"}, "notes_on_the_results": {"notes": ["The plasma frequency is 4.48 eV along b, 2.32 along a and 1.73 along c, with a root mean square of 3.08. On their own k-mesh, these sums have 0.36 states per eV and atom at the Fermi level.", "The resistivity times λ is 12.1 × 10⁻¹⁶ Ω m² along b, 27.3 along a and 52.0 along c, with a harmonic mean of 21.7."]}, "run_times": {"this_property": ["r²SCAN single point with band energies, 12 runs (18 atoms, 210 k-points): from 19 s (bands at 78 k-points) to 66 s (bands at 936 k-points) on 16 vCPUs (Intel Xeon), summing to 7.4 min.", "BoltzTraP2, band interpolation and Boltzmann transport, 5 runs (18 atoms, 8 bands): from 3 s (78 irreducible k-points) to 43 s (2,808 irreducible k-points) on 4 vCPUs (Intel Xeon), summing to 62 s.", "Together these used 2.0 vCPU-hours."]}}